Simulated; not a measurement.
{"formula": "Cs4TlBr5", "space_group": "I4", "property": "refractive index and optical absorption", "method": {"name": "r²SCAN+rVV10 by independent particles, moved to HSE06's gap, without excitons, local fields, phonons or spin–orbit coupling", "program": "dft", "known_error": "In our tests on 54 crystals with direct gaps over 1.2 eV, it missed the refractive index measured below the gap by 3% on average, while Abbe numbers were about a quarter too high, and absorption near the edge was often only half the measured."}, "notes": ["If p, d or f levels of Tl form a band edge, spin–orbit coupling mixes them, which can shrink the spread between polarisations.", "The onsets share the error of HSE06's gap. In our tests on ten halides of Tl or Pb, HSE06 without spin–orbit coupling missed the measured gap by 0.3 eV on average, either way.", "In our tests on five halides of Tl or Pb, HSE06's gap with the coupling was 0.4 to 1.0 eV narrower than the measured one.", "Coordinates of k are in the reciprocal axes of the conventional cell.", "The remaining notes are on the crystal's structure and ground state.", "Without spin–orbit coupling, the gap in r²SCAN+rVV10 of a halide of Tl or Pb is typically about 10% too narrow.", "With spin–orbit coupling a gap in r²SCAN+rVV10 is usually too narrow, so it needn't be nearer the real one than the gap without."], "caution": "Some of these results are doubtful; see the notes after them.", "values": {"refractive_index_at_long_wavelengths": 1.72, "electronic_permittivity": 2.96, "refractive_index_at_589_nm": 1.76, "birefringence_at_long_wavelengths": 0.001, "birefringence_at_589_nm": 0.003, "abbe_number": 26, "onset_of_direct_absorption_at_1_per_μm_eV": 4.77, "onset_above_band_gap_eV": 0.02, "onset_of_direct_absorption_at_10_per_μm_eV": 4.77, "direct_absorption_at_589_nm_per_μm": 0, "efficiency_of_an_ideal_solar_cell_0.5_μm_thick_by_direct_absorption_percent": 0.0}, "structure": {"cell": {"a": 11.192, "c": 7.144}, "sites": [["Cs", "8c", 0.0954, 0.299, 0], ["Tl", "2a", 0, 0, 0.5017], ["Br", "2a", 0, 0, 0.0569], ["Br", "8c", 0.0954, 0.2854, 0.5001]], "relaxed_in": "r²SCAN+rVV10", "starting_structure": "a calculated one from the Alexandria database"}, "ground_state": {"method": "r²SCAN+rVV10", "program": "dft", "energy_above_hull_meV_per_atom": 48, "magnetic_order": "none"}, "notes_on_the_results": {"notes": ["Every transition is moved up by 0.53 eV, which makes the least direct gap 4.77 eV, as in HSE06. That is also its band gap, to within 0.02 eV.", "The transition across r²SCAN+rVV10's least direct gap, at the zone-boundary point k = (0.5, 0, 0.5), is allowed: its Kane energy 2|p|²/m is 2.45 eV, as a mean over polarisations (0.05 across c and 7.2 along c).", "Some polarisation reaches 1 per μm at 4.77 eV, and at 5.35 eV all of them do, a spread of 0.58 eV. By axis, it is first reached at 5.35 eV across c and 4.77 eV along c.", "Up to 12 eV, the mean ε₂, smoothed by 0.1 eV, has peaks of 2.7 at 5.6 eV, 4.9 at 6.3 eV and 3.9 at 9.5 eV.", "Spin–orbit coupling, which is left out, narrows the least direct gap by 0.40 eV, and may move the onsets by as much."]}, "run_times": {"this_property": ["HSE06 single point with band energies (10 atoms, 3×3×3 k-mesh, bands at 6 k-points): 14 s on 16 vCPUs (AMD EPYC).", "r²SCAN+rVV10 single point with independent-particle optics (10 atoms, 45 k-points, 116 bands, k·p interpolation between the k-points): 42 s on 4 vCPUs (Intel Xeon).", "r²SCAN+rVV10 single point with independent-particle optics (10 atoms, 45 k-points, 1 k-point for the optics, 33 empty bands): 77 s on 4 vCPUs (Intel Xeon).", "Together these used 12 vCPU-minutes."]}}